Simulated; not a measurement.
{"formula": "Sr3Pd2", "space_group": "R-3", "property": "plasma frequency and Fermi velocity", "method": {"name": "r²SCAN", "program": "The DFT code and BoltzTraP2 26.3.1", "known_error": "In our tests on 28 metals, its plasma frequencies missed the measured ones by 13% in the median and were mostly too high, most of all in the magnets Fe and FeSn, at 1.7 and 2.6 times the measured."}, "notes": ["BoltzTraP2 interpolated the bands from 690 irreducible k-points. The sums over the Fermi surface are at 300 K, without spin–orbit coupling. The plasma frequency is Drude's, unscreened. All electrons are taken to have one mean free path λ, which isn't calculated. Correlations that make electrons heavier are left out."], "structure": {"cell": {"a": 9.506, "c": 17.864}, "sites": [["Sr", "3a", 0, 0, 0], ["Sr", "6c", 0, 0, 0.2041], ["Sr", "18f", 0.0182, 0.2663, 0.5931], ["Pd", "18f", 0.0226, 0.6024, 0.5637]], "relaxed_in": "r²SCAN", "starting_structure": "a calculated one, made by putting other elements into a structure from the Materials Project or the Crystallography Open Database and relaxing it with the learned potential PET-OMat"}, "values": {"plasma_frequency_eV": 2.22, "rms_fermi_velocity_1e5_m_per_s": 4.04, "resistivity_times_mean_free_path_1e-16_ohm_m2": 41.8, "lowest_plasma_frequency_eV": 2.0, "highest_plasma_frequency_eV": 2.6, "resistivity_times_mean_free_path_along_best_axis_1e-16_ohm_m2": 32.1, "resistivity_times_mean_free_path_along_worst_axis_1e-16_ohm_m2": 49.2}, "ground_state": {"method": "r²SCAN", "program": "dft", "energy_above_hull_meV_per_atom": 0, "magnetic_order": "none"}, "notes_on_the_results": {"notes": ["The plasma frequency is 2.00 eV in the ab plane and 2.60 along c, with a root mean square of 2.22. On their own k-mesh, these sums have 0.36 states per eV and atom at the Fermi level.", "The resistivity times λ is 49.2 × 10⁻¹⁶ Ω m² in the ab plane and 32.1 along c, with a harmonic mean of 41.8."]}, "run_times": {"this_property": ["r²SCAN single point with band energies, 7 runs (15 atoms, 5×5×5 k-mesh): from 15 s (bands at 30 k-points) to 53 s (bands at 690 k-points) on 16 vCPUs (AMD EPYC), summing to 3.8 min.", "BoltzTraP2, band interpolation and Boltzmann transport, 4 runs (15 atoms, 6 bands): from 2 s (30 irreducible k-points) to 4 s (690 irreducible k-points) on 4 vCPUs (AMD EPYC), summing to 10 s.", "Together these used 61 vCPU-minutes."]}}